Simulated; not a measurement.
{"formula": "C7H10Al3FNO12P3", "space_group": "P-1", "property": "electric field gradients and quadrupole couplings", "method": {"name": "r²SCAN+rVV10", "program": "dft", "known_error": "In our tests on 74 crystals, 83 quadrupole couplings of various elements lay typically 10% from the measured ones, and within 25% four times in five, though small ones can be far off."}, "notes": ["The gradients are for atoms at rest. Vzz is the tensor's principal value of largest size. A coupling is the size of eQVzz/h, for the isotope's tabulated quadrupole moment Q (Stone, IAEA, INDC(NDS)-0833, 2021). A site's number counts its element's sites in the structure's order.", "Our tests had no ²H, and no ¹⁴N in a molecule. Where water or a CH₃, NH₃ or NH₄ group turns, a measured coupling is an average, and can be far smaller.", "The remaining notes are on the crystal's structure and ground state.", "The gap in r²SCAN+rVV10 is typically 20 to 30% too narrow, by our tests."], "values": {"sites": {"N": {"Vzz_1e21_V_per_m2": -1.4, "asymmetry": 0.5, "isotope": "14N", "quadrupole_coupling_size_MHz": 0.693, "highest_NQR_line_MHz": 0.605}, "H1": {"Vzz_1e21_V_per_m2": 2.73, "asymmetry": 0.08, "isotope": "2H", "quadrupole_coupling_size_MHz": 0.189, "highest_NQR_line_MHz": 0.145}, "H2": {"Vzz_1e21_V_per_m2": 2.71, "asymmetry": 0.11, "isotope": "2H", "quadrupole_coupling_size_MHz": 0.187, "highest_NQR_line_MHz": 0.146}, "H3": {"Vzz_1e21_V_per_m2": 2.78, "asymmetry": 0.04, "isotope": "2H", "quadrupole_coupling_size_MHz": 0.192, "highest_NQR_line_MHz": 0.146}, "H4": {"Vzz_1e21_V_per_m2": 2.77, "asymmetry": 0.05, "isotope": "2H", "quadrupole_coupling_size_MHz": 0.191, "highest_NQR_line_MHz": 0.146}, "H5": {"Vzz_1e21_V_per_m2": 2.88, "asymmetry": 0.06, "isotope": "2H", "quadrupole_coupling_size_MHz": 0.199, "highest_NQR_line_MHz": 0.152}, "H6": {"Vzz_1e21_V_per_m2": 2.8, "asymmetry": 0.05, "isotope": "2H", "quadrupole_coupling_size_MHz": 0.193, "highest_NQR_line_MHz": 0.147}, "H7": {"Vzz_1e21_V_per_m2": 2.67, "asymmetry": 0.09, "isotope": "2H", "quadrupole_coupling_size_MHz": 0.184, "highest_NQR_line_MHz": 0.142}, "H8": {"Vzz_1e21_V_per_m2": 2.83, "asymmetry": 0.02, "isotope": "2H", "quadrupole_coupling_size_MHz": 0.196, "highest_NQR_line_MHz": 0.148}, "H9": {"Vzz_1e21_V_per_m2": 2.72, "asymmetry": 0.1, "isotope": "2H", "quadrupole_coupling_size_MHz": 0.188, "highest_NQR_line_MHz": 0.146}, "H10": {"Vzz_1e21_V_per_m2": 2.88, "asymmetry": 0.06, "isotope": "2H", "quadrupole_coupling_size_MHz": 0.199, "highest_NQR_line_MHz": 0.153}, "Al1": {"Vzz_1e21_V_per_m2": 0.92, "asymmetry": 0.25, "Vzz_axis": "at 76° to its shortest bond (to O)", "isotope": "27Al", "quadrupole_coupling_size_MHz": 3.27, "highest_NQR_line_MHz": 0.968}, "Al2": {"Vzz_1e21_V_per_m2": -1.05, "asymmetry": 0.51, "Vzz_axis": "at 22° to its shortest bond (to O)", "isotope": "27Al", "quadrupole_coupling_size_MHz": 3.71, "highest_NQR_line_MHz": 1.06}, "Al3": {"Vzz_1e21_V_per_m2": -0.75, "asymmetry": 0.05, "Vzz_axis": "towards a neighbouring O", "isotope": "27Al", "quadrupole_coupling_size_MHz": 2.66, "highest_NQR_line_MHz": 0.798}, "C1": {"Vzz_1e21_V_per_m2": 1.05, "asymmetry": 0.29}, "C2": {"Vzz_1e21_V_per_m2": -3.29, "asymmetry": 0.61}, "C3": {"Vzz_1e21_V_per_m2": 4.6, "asymmetry": 0.28}, "C4": {"Vzz_1e21_V_per_m2": 2.99, "asymmetry": 0.12}, "C5": {"Vzz_1e21_V_per_m2": 4.36, "asymmetry": 0.07}, "C6": {"Vzz_1e21_V_per_m2": -3.45, "asymmetry": 0.63}, "C7": {"Vzz_1e21_V_per_m2": 3.29, "asymmetry": 0.19}, "P1": {"Vzz_1e21_V_per_m2": -2.38, "asymmetry": 0.1}, "P2": {"Vzz_1e21_V_per_m2": 2.42, "asymmetry": 0.66}, "P3": {"Vzz_1e21_V_per_m2": -1.55, "asymmetry": 0.39}, "O1": {"Vzz_1e21_V_per_m2": 10.9, "asymmetry": 0.05, "isotope": "17O", "quadrupole_coupling_size_MHz": 6.76, "highest_NQR_line_MHz": 2.03}, "O2": {"Vzz_1e21_V_per_m2": 9.49, "asymmetry": 0.22, "isotope": "17O", "quadrupole_coupling_size_MHz": 5.87, "highest_NQR_line_MHz": 1.74}, "O3": {"Vzz_1e21_V_per_m2": 9.95, "asymmetry": 0.19, "isotope": "17O", "quadrupole_coupling_size_MHz": 6.16, "highest_NQR_line_MHz": 1.84}, "O4": {"Vzz_1e21_V_per_m2": 10.1, "asymmetry": 0.17, "isotope": "17O", "quadrupole_coupling_size_MHz": 6.23, "highest_NQR_line_MHz": 1.86}, "O5": {"Vzz_1e21_V_per_m2": 10.5, "asymmetry": 0.09, "isotope": "17O", "quadrupole_coupling_size_MHz": 6.49, "highest_NQR_line_MHz": 1.95}, "O6": {"Vzz_1e21_V_per_m2": 10.2, "asymmetry": 0.13, "isotope": "17O", "quadrupole_coupling_size_MHz": 6.33, "highest_NQR_line_MHz": 1.89}, "O7": {"Vzz_1e21_V_per_m2": 10.2, "asymmetry": 0.14, "isotope": "17O", "quadrupole_coupling_size_MHz": 6.32, "highest_NQR_line_MHz": 1.89}, "O8": {"Vzz_1e21_V_per_m2": 9.9, "asymmetry": 0.21, "isotope": "17O", "quadrupole_coupling_size_MHz": 6.13, "highest_NQR_line_MHz": 1.82}, "O9": {"Vzz_1e21_V_per_m2": 10.0, "asymmetry": 0.16, "isotope": "17O", "quadrupole_coupling_size_MHz": 6.21, "highest_NQR_line_MHz": 1.85}, "O10": {"Vzz_1e21_V_per_m2": 10.1, "asymmetry": 0.09, "isotope": "17O", "quadrupole_coupling_size_MHz": 6.26, "highest_NQR_line_MHz": 1.88}, "O11": {"Vzz_1e21_V_per_m2": 9.64, "asymmetry": 0.31, "isotope": "17O", "quadrupole_coupling_size_MHz": 5.97, "highest_NQR_line_MHz": 1.76}, "O12": {"Vzz_1e21_V_per_m2": 9.71, "asymmetry": 0.16, "isotope": "17O", "quadrupole_coupling_size_MHz": 6.01, "highest_NQR_line_MHz": 1.79}, "F": {"Vzz_1e21_V_per_m2": -6.87, "asymmetry": 0.57}}}, "structure": {"cell": {"a": 9.127, "b": 9.265, "c": 9.326, "alpha": 77.93, "beta": 88.15, "gamma": 87.01}, "sites": [["N", "2i", 0.1557, 0.1174, 0.2872], ["H", "2i", 0.0147, 0.7273, 0.7645], ["H", "2i", 0.0354, 0.0973, 0.1074], ["H", "2i", 0.0495, 0.8417, 0.3757], ["H", "2i", 0.0679, 0.1418, 0.7755], ["H", "2i", 0.0656, 0.425, 0.4084], ["H", "2i", 0.095, 0.0186, 0.6566], ["H", "2i", 0.1834, 0.9656, 0.1517], ["H", "2i", 0.2819, 0.3293, 0.5671], ["H", "2i", 0.3294, 0.9665, 0.345], ["H", "2i", 0.4169, 0.0999, 0.5338], ["Al", "2i", 0.1645, 0.6328, 0.0703], ["Al", "2i", 0.3696, 0.6039, 0.6609], ["Al", "2i", 0.4375, 0.1312, 0.9062], ["C", "2i", 0.0111, 0.0802, 0.7083], ["C", "2i", 0.0818, 0.2433, 0.3018], ["C", "2i", 0.0924, 0.0235, 0.1965], ["C", "2i", 0.127, 0.3241, 0.3993], ["C", "2i", 0.248, 0.2721, 0.4848], ["C", "2i", 0.2761, 0.0675, 0.3658], ["C", "2i", 0.3238, 0.1431, 0.4667], ["P", "2i", 0.189, 0.3909, 0.8957], ["P", "2i", 0.3496, 0.8316, 0.8609], ["P", "2i", 0.3827, 0.6418, 0.321], ["O", "2i", 0.0231, 0.3726, 0.8946], ["O", "2i", 0.1951, 0.7818, 0.9244], ["O", "2i", 0.224, 0.4665, 0.0219], ["O", "2i", 0.2299, 0.4936, 0.7486], ["O", "2i", 0.2452, 0.6561, 0.2286], ["O", "2i", 0.2668, 0.2417, 0.9128], ["O", "2i", 0.3257, 0.6485, 0.4764], ["O", "2i", 0.3488, 0.9985, 0.8131], ["O", "2i", 0.3754, 0.7668, 0.7218], ["O", "2i", 0.46, 0.4904, 0.3219], ["O", "2i", 0.4623, 0.7653, 0.9767], ["O", "2i", 0.4871, 0.7647, 0.2691], ["F", "2i", 0.3957, 0.9993, 0.0807]], "relaxed_in": "r²SCAN+rVV10", "starting_structure": "a measured one from the Crystallography Open Database"}, "ground_state": {"method": "r²SCAN+rVV10", "program": "dft", "energy_above_hull_meV_per_atom": 82, "magnetic_order": "none"}, "notes_on_the_results": {"notes": ["By Löwdin's projections, Al1's p orbital along the axis of Vzz holds 0.36 electrons, and the two across it 0.38 each on average; Al2's p orbital along the axis of Vzz holds 0.38 electrons, and the two across it 0.37 each on average; Al3's p orbital along the axis of Vzz holds 0.41 electrons, and the two across it 0.38 each on average. These counts move charge from anions to cations, so they compare only between sites with like neighbours, and to about 0.03 electron. In our tests an imbalance of under 0.2 electron followed the gradient poorly."]}, "run_times": {"this_property": ["r²SCAN+rVV10 single point with electric field gradients (74 atoms, 60 k-points): 44 s on 16 vCPUs (AMD EPYC).", "r²SCAN+rVV10 single point (74 atoms, 60 k-points): 80 s on 16 vCPUs (AMD EPYC).", "Together these used 33 vCPU-minutes."]}}